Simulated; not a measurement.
{"formula": "Hf3FeRu4", "space_group": "P4/mmm", "property": "relaxed structure and formation energy", "method": {"name": "r²SCAN", "program": "dft", "known_error": "On magnetic metals in our tests, it missed measured formation enthalpies by 0.08 eV per atom and volumes by 2% on average. Its competing phases and elements may have used any of our builds. Put on one zero, their energies agreed within 0.13 meV per atom in nine of ten, but about one magnetic run in fifty ended in another state."}, "notes": ["A learned potential took the relaxation's first steps, and DFT finished it. No distortion of lower symmetry was looked for, except any that an order of spins or orbitals brings, so the crystal may be unstable against one.", "The values with spin–orbit coupling rest on a further run, with no atom moved and the spins started along c. All the others leave it out.", "The hull is built from a list of measured and predicted phases of these elements, in the same method. Most of those were relaxed by a learned potential and then loosely by DFT, which in a few left the potential's cell as it was.", "In our tests the cohesive energies of 22 transition metals missed by 0.4 eV per atom on average, and a compound carries its elements' errors in proportion.", "The states at the Fermi level are averaged over about 0.1 eV.", "A label such as Hf1 counts that element's sites, in the structure's order.", "The formation energy is relative to hcp Hf, ferromagnetic bcc Fe and hcp Ru.", "Our list of phases has no other structure of this formula, so none was compared.", "r²SCAN puts the magnetic metals Cr, Fe and Co too low in energy beside many of their compounds, so one that has been made can seem unstable, most of all where that element is among its competing phases. In our tests, the formation energies of CoSb, Co₂P, Zr₂Co, HfCo₂, FeGe, FeSi and Cr₃Si lay about 0.1 to 0.2 eV per atom above measured ones, but those of Pt's alloys with Cr or Fe (CrPt₃, FePt, FePt₃ and Fe₃Pt) lay about as far below.", "r²SCAN can give a metal moments that are too large, or that the real one lacks, and can choose the wrong order."], "caution": "Some of these results are doubtful; see the notes after them.", "values": {"formation_energy_eV_per_atom": -0.612, "energy_above_hull_meV_per_atom": 36, "cohesive_energy_eV_per_atom": 6.73, "band_gap_eV": 0.0, "states_at_fermi_level_per_eV_per_atom": 0.25, "unenhanced_sommerfeld_coefficient_mJ_per_K2_per_mol_of_atoms": 0.59, "density_g_per_cm3": 12.93, "volume_Å3_per_atom": 15.99, "magnetic_order": "ferromagnetic", "kind_of_order_is_decided_in_this_method": false, "net_moment_μB_per_formula_unit": 4.53, "formation_energy_with_spin_orbit_eV_per_atom": -0.62, "band_gap_with_spin_orbit_eV": 0.0, "states_at_fermi_level_with_spin_orbit_per_eV_per_atom": 0.25, "dimensions_of_bonding": 3, "is_polar": false, "nearest_neighbours_Å": {"Fe–Ru": 2.67, "Hf–Ru": 2.75}, "neighbours": {"Hf1": "8 Ru at 2.77 Å and 6 Hf (4 at 3.19 and 2 at 3.28 Å)", "Hf2": "8 Ru (4 at 2.75 and 4 at 2.80 Å), 1 Fe at 3.00 Å and 5 Hf (4 at 3.19 and 1 at 3.28 Å)", "Fe": "8 Ru at 2.67 Å and 2 Hf at 3.00 Å", "Ru1": "8 Hf (4 at 2.77 and 4 at 2.80 Å) and 6 Ru (4 at 3.19 and 2 at 3.23 Å)", "Ru2": "4 Fe at 2.67 Å, 4 Hf at 2.75 Å and 6 Ru (1 at 2.86, 4 at 3.19 and 1 at 3.23 Å)"}, "shortest_distances_of_other_pairs_Å": {"Fe–Fe": 3.19}, "lowest_mixture_of_other_formulas": [{"formula": "HfRu", "space_group": "Pm-3m", "share_of_atoms": 0.75, "formation_energy_eV_per_atom": -0.864, "structure_is_from": "the Materials Project"}, {"formula": "Fe", "share_of_atoms": 0.125}, {"formula": "Ru", "share_of_atoms": 0.125}], "energy_above_that_mixture_meV_per_atom": 36}, "structure": {"cell": {"a": 3.193, "c": 12.546}, "sites": [["Hf", "1a", 0, 0, 0], ["Hf", "2g", 0, 0, 0.2612], ["Fe", "1b", 0, 0, 0.5], ["Ru", "2h", 0.5, 0.5, 0.1286], ["Ru", "2h", 0.5, 0.5, 0.3861]], "relaxed_in": "r²SCAN", "before_relaxation": {"source": "a calculated one from the Alexandria database", "space_group": "P4/mmm", "cell": {"a": 3.211, "c": 12.567}, "sites": [["Hf", "1a", 0, 0, 0], ["Hf", "2g", 0, 0, 0.2621], ["Fe", "1b", 0, 0, 0.5], ["Ru", "2h", 0.5, 0.5, 0.1288], ["Ru", "2h", 0.5, 0.5, 0.3861]]}}, "notes_on_the_results": {"notes": ["The magnetic order is undecided, since the lowest states are too close to rank with confidence.", "Its electrons could fill whole bands, but these overlap the next by at least 1.56 eV."]}, "run_times": {"relaxation_and_ground_state": ["The learned potential PET-OMat, first guess at the structure, which DFT may not use (8 atoms): 11 s on 4 vCPUs (AMD EPYC).", "r²SCAN single point, 10 runs: from 11 s (8 atoms, 72 k-points, spin-polarised) to 32 s (8 atoms, 676 k-points, spin-polarised) on 4 vCPUs, summing to 3.1 min.", "r²SCAN single point, 7 runs (spin-polarised): from 12 s (16 atoms, 196 k-points, light settings) to 66 s (32 atoms, 128 k-points, light settings) on 16 vCPUs, summing to 3.5 min.", "r²SCAN relaxation, 3 runs (spin-polarised): from 17 s (8 atoms, 288 k-points, 5 steps) to 76 s (16 atoms, 338 k-points, 4 steps) on 16 vCPUs, summing to 2.0 min.", "r²SCAN single point with band energies (8 atoms, 676 k-points, bands at 198 k-points, spin-polarised): 22 s on 16 vCPUs (AMD EPYC).", "r²SCAN single point with density of states (8 atoms, 243 k-points, 1,944-point k-mesh for the density of states, spin-polarised): 16 s on 16 vCPUs (AMD EPYC).", "r²SCAN+SOC single point with density of states (8 atoms, 243 k-points, 1,944-point k-mesh for the density of states): 42 s on 16 vCPUs (AMD EPYC).", "Together these used 2.0 vCPU-hours."]}}